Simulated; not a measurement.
{"formula": "Ba3Ir(CN)3", "space_group": "P6_3/m", "property": "elastic stiffness", "method": {"name": "r²SCAN, from the stresses under strains of about 1% with the atoms relaxed, at 0 K", "program": "dft", "known_error": "In our tests of r²SCAN on semiconductors and insulators without moments, the bulk modulus was typically 6% from the measured one (167 crystals), and the shear modulus 4%, mostly too high (57)."}, "notes": ["The constants are the independent ones, in Voigt's notation, with x along a and y in the plane of a and b.", "The first three moduli are a polycrystal's, as Hill's means of Reuss's and Voigt's bounds, and they give the sound speeds and the Debye temperature. The hydrostatic bulk modulus is a single crystal's, in the limit of zero pressure. The minimum conductivity is Cahill's estimate of what vibrations alone would carry in the same solid fully disordered, at high temperature, and isn't the crystal's.", "An elastically stable crystal can still have unstable vibrations.", "The values leave out spin–orbit coupling."], "values": {"bulk_modulus_GPa": 55.2, "shear_modulus_GPa": 21.7, "young_modulus_GPa": 57.7, "poisson_ratio": 0.33, "elastically_stable": true, "elastic_constants_GPa": {"C11": 92.2, "C12": 54.5, "C13": 22.0, "C33": 116, "C44": 16.0}, "density_g_per_cm3": 5.26, "hydrostatic_bulk_modulus_GPa": 55.2, "bulk_modulus_bounds_GPa": [55.2, 55.2], "shear_modulus_bounds_GPa": [19.9, 23.6], "universal_anisotropy_index": 0.94, "bulk_over_shear_modulus": 2.54, "young_moduli_along_x_y_z_GPa": [59.3, 59.3, 109], "linear_compressibilities_along_x_y_z_per_TPa": [5.85, 5.85, 6.42], "longitudinal_sound_speed_km_per_s": 4.0, "transverse_sound_speed_km_per_s": 2.03, "mean_sound_speed_km_per_s": 2.28, "debye_temperature_K": 244, "minimum_lattice_thermal_conductivity_W_per_m_K": 0.58}, "structure": {"cell": {"a": 9.267, "c": 5.793}, "sites": [["Ba", "6h", 0.3757, 0.0715, 0.25], ["Ir", "2c", "1/3", "2/3", 0.25], ["C", "6h", 0.1477, 0.6994, 0.25], ["N", "6h", 0.0303, 0.7262, 0.25]], "relaxed_in": "r²SCAN", "starting_structure": "a calculated one from the Materials Project"}, "ground_state": {"method": "r²SCAN", "program": "dft", "energy_above_hull_meV_per_atom": 0, "magnetic_order": "none"}, "notes_on_the_results": {"notes": ["The remaining notes are on the crystal's structure and ground state.", "At its size, the gap in r²SCAN is typically 20 to 40% too narrow, by our tests, and can be under half the real one."]}, "run_times": {"this_property": ["r²SCAN relaxation in a fixed cell for the elastic constants, 5 runs (20 atoms, 175 k-points): from 10 s (1 step) to 96 s (6 steps) on 16 vCPUs, summing to 3.5 min.", "r²SCAN single point for the elastic constants (20 atoms, 175 k-points): 7 s on 16 vCPUs (AMD EPYC).", "Together these used 57 vCPU-minutes."]}}